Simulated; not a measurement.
{"formula": "Mg14GaAl", "space_group": "P-6m2", "property": "Bader charges", "method": {"name": "r²SCAN, with Bader's analysis of the density", "program": "our DFT code", "known_error": "In our tests on over 100 crystals, our DFT code's and VASP's mean charges of an element differed by 0.01 e in the median, and by about 0.3 e at most, in perchlorates, where our DFT code's match a calculation with all the electrons."}, "notes": ["A Bader charge is not an oxidation state: in a salt it's usually smaller, and in an alloy it also counts how the atoms share the space.", "Our own script averages the atoms' charges, and gives any maximum of the density on a bond between two like atoms of a non-metal or metalloid to those atoms.", "Electrons between the atoms, as in an electride, count as an atom's unless the density has a maximum there."], "caution": "Some of these results are doubtful; see the notes after them.", "values": {"mean_charges_e": {"Mg": null, "Ga": -2.64, "Al": -3.61}, "mean_basin_volumes_Å3": {"Mg": 12.2, "Ga": 45.0, "Al": 55.4}, "electrons_outside_the_atoms_per_formula_unit": null}, "structure": {"cell": {"a": 6.256, "c": 10.157}, "sites": [["Mg", "2g", 0, 0, 0.2504], ["Mg", "3j", 0.8339, 0.1661, 0], ["Mg", "3k", 0.8335, 0.1665, 0.5], ["Mg", "6n", 0.4976, 0.5024, 0.2494], ["Ga", "1c", "1/3", "2/3", 0], ["Al", "1d", "1/3", "2/3", 0.5]], "relaxed_in": "r²SCAN", "starting_structure": "a calculated one from the Materials Project"}, "ground_state": {"method": "r²SCAN", "program": "our DFT code", "energy_above_hull_meV_per_atom": 29, "magnetic_order": "none"}, "notes_on_the_results": {"notes": ["The density has maxima away from the nuclei, whose 7.53 electrons per formula unit belong to no atom.", "Some are so faint that a small change of the density could remove them. Mg has +0.98 e with them and about +0.58 without, so its charge is not settled.", "The basins leave out 21% of the cell, where the density is under 0.001 electrons per bohr³ or belongs to no atom.", "The remaining notes are on the crystal's structure and ground state.", "Learned potentials relaxed some other structures of this formula and put them higher, and DFT didn't calculate them, so one may still be lower."]}, "run_times": {"this_property": ["Our DFT code, r²SCAN single point with Bader charges (16 atoms, 847 k-points): 24 s on 16 vCPUs (AMD EPYC)."]}}